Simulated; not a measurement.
{"formula": "SrCa3Pt2", "space_group": "Pmc2_1", "property": "orbital make-up of the electronic states", "method": {"name": "r²SCAN, with Löwdin's projections of the states", "program": "our DFT code", "known_error": "In our tests on 61 crystals, our DFT code and VASP agreed within 0.05 eV on a centre and 1 point on a share nine times in ten, but another choice of orbitals often changes a share by 10 to 60% of itself, and typically moves a centre by 0.1 eV, or by 0.3 for an early metal's d and 0.7 for a metal's p."}, "notes": ["Our DFT code projects the states on free atoms' orbitals, made orthogonal by Löwdin's method, and our own script averages over energy, so counts and shares are approximate.", "A shell's centre is the mean energy of the middle 80% of its filled states, over all its element's atoms, and its marks are the means around their 10% and 90% points. Its count includes its share of the bonds, so a formally empty shell has one too.", "Energies are from the Fermi level, and states are counted down to −12 eV. A shell may have gaps between its marks, so its centre is a mean and needn't be a level. Weight in a distant band can pull a mark far out, and the centre too.", "Densities of states are of both spins, and are converged to about 5%, except beside narrow peaks and in dips. Those at the Fermi level are averaged over about 0.1 eV, so beside a steep edge they take in its tail.", "The empty d shells of Sr and Ca are projected on for the shares, and not for the counts.", "The d shells of Sr and Ca are wide enough to take in part of the neighbours' states, so their weight at the Fermi level can be too high.", "These states are calculated without spin–orbit coupling, which would split Pt 5d."], "caution": "Some of these results are doubtful; see the notes after them.", "values": {"filled_shells": {"Pt 5d": {"electrons_per_atom": 9.5, "centre_eV": -2.98, "lower_mark_eV": -3.3, "upper_mark_eV": -2.7}}, "states_at_the_fermi_level_per_eV_per_atom": 0.32, "mean_states_per_eV_per_atom_in_ranges_from_the_fermi_level": {"−1.5 to 0 eV": 0.42, "−0.3 to 0 eV": 0.26, "0 to 0.3 eV": 0.46, "0 to 1.5 eV": 0.81}, "shares_at_the_fermi_level_percent": {"Ca 3d": 36, "Sr 4d": 15, "Pt 5d": 7, "the rest": 42}, "states_at_the_fermi_level_per_eV_per_atom_of_its_element": {"Sr 4d": 0.3, "Ca 3d": 0.23, "Pt 5d": 0.066}}, "structure": {"cell": {"a": 4.519, "b": 9.19, "c": 7.841}, "sites": [["Sr", "2a", 0, 0.0822, 0], ["Ca", "2a", 0, 0.3225, 0.3788], ["Ca", "2b", 0.5, 0.1894, 0.6686], ["Ca", "2b", 0.5, 0.4211, 0.0508], ["Pt", "2a", 0, 0.3751, 0.7586], ["Pt", "2b", 0.5, 0.1317, 0.2898]], "relaxed_in": "r²SCAN", "starting_structure": "a calculated one from the Alexandria database"}, "ground_state": {"method": "r²SCAN", "program": "our DFT code", "energy_above_hull_meV_per_atom": 11, "magnetic_order": "none"}, "notes_on_the_results": {"notes": ["Within 1.5 eV of the Fermi level the density of states, per eV and atom and averaged over about 0.1 eV, is highest (1.19) at +1.25 eV. It stays above half of that from +0.28 to +1.48 eV. Within 1.5 eV of the Fermi level it is lowest (0.23) at the lower end of that range.", "The rest of the states lies in shells that aren't named, such as most elements' outer s, or in no orbital, as between the atoms. At the Fermi level it is so large that the named shells are a poor description. Most metals' empty p shells aren't projected on, so their neighbours' counts and shares take in part of that weight."]}, "run_times": {"this_property": ["Our DFT code, r²SCAN single point with density of states, 2 runs (12 atoms, 160 k-points, 945-point k-mesh for the density of states): 62 to 80 s each on 16 vCPUs (AMD EPYC).", "Of these, the runs added for the analysis of the shells (methods run: r²SCAN) used 17 vCPU-minutes.", "Of these, the runs added for the analysis of the Fermi level (methods run: r²SCAN) used 21 vCPU-minutes.", "A calculation may also rest on runs that weren't added for it."]}}